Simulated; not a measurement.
{"formula": "CsInTe2", "space_group": "C2/c", "property": "relaxed structure and ground state", "method": {"name": "revPBE", "program": "dft", "in_general": "The crystal is relaxed with density functional theory in a plane-wave PAW code, using revPBE, a GGA functional, with spin. DFT starts from a learned potential's guess (PET-MAD or PET-OMat) where that lies near the starting structure, and from the starting structure too where the guess goes far. A few collinear magnetic orders are tried wherever a moment survives, and the relaxation keeps the starting symmetry unless such an order lowers it. All this is at 0 K, for perfectly ordered crystals, without zero-point energy, spin–orbit coupling, a Hubbard U or long-range dispersion forces.", "caveats": ["Spin–orbit coupling, which is left out, may narrow this gap. In our tests on 257 tellurides, pooled over methods from PBE and r²SCAN to hybrids and G₀W₀, it took 0.2 eV off the gap in the median, and up to 0.6."]}, "structure": {"cell": {"a": 12.948, "b": 12.949, "c": 18.857, "beta": 99.9}, "sites": [["Cs", "8f", 0.0361, 0.1863, 0.3964], ["Cs", "8f", 0.2156, 0.438, 0.1147], ["In", "8f", 0.1027, 0.1893, 0.6666], ["In", "8f", 0.1444, 0.4364, 0.8332], ["Te", "4e", 0, 0.4265, 0.25], ["Te", "4e", 0, 0.9475, 0.25], ["Te", "8f", 0.0439, 0.3136, 0.9276], ["Te", "8f", 0.2063, 0.0627, 0.5746], ["Te", "8f", 0.2394, 0.1874, 0.2498]], "relaxed_in": "revPBE", "starting_structure": "a measured one from the Crystallography Open Database", "before_relaxation": {"space_group": "C2/c", "cell": {"a": 12.355, "b": 12.362, "c": 18.105, "beta": 99.89}, "sites": [["Cs", "8f", 0.0361, 0.1874, 0.3966], ["Cs", "8f", 0.2154, 0.4372, 0.1108], ["In", "8f", 0.1031, 0.1877, 0.6654], ["In", "8f", 0.1458, 0.4369, 0.8336], ["Te", "4e", 0, 0.4222, 0.25], ["Te", "4e", 0, 0.9527, 0.25], ["Te", "8f", 0.0461, 0.3127, 0.9304], ["Te", "8f", 0.2049, 0.0614, 0.5698], ["Te", "8f", 0.235, 0.1878, 0.2507]]}}, "values": {"volume_Å3_per_atom": 48.66, "density_g_per_cm3": 4.29, "formation_energy_eV_per_atom": -0.778, "band_gap_eV": 1.34, "least_direct_gap_eV": 1.34, "magnetic_order": "none"}, "measured": ["Measured at an unlisted temperature: a = 12.355 Å, b = 12.362 Å, c = 18.105 Å and β = 99.89° (Lin et al., Inorganic Chemistry, 2013; COD 4336326). The relaxed volume is 14.3% larger. In the measured cell, the relaxed fractional coordinates put every atom within 0.09 Å of its measured place."], "notes_on_the_results": {"notes": ["Relaxed CsInTe₂: space group C2/c, 32 atoms in the primitive cell, 48.66 Å³ per atom, 4.29 g/cm³", "Neighbours: Cs1 has 8 Te at 4.00 to 4.62 Å and 2 Cs at 4.58 and 4.59 Å. Cs2 has 8 Te at 4.10 to 4.67 Å, 2 Cs at 4.58 and 4.59 Å and 2 In at 4.67 and 4.68 Å. In1 and In2 have 4 Te at 2.84 to 2.88 Å [InTe₄ tetrahedron, angles 106 to 114°]. Te1, Te2 and Te5 have 2 In at 2.84 to 2.85 Å (103° apart) and 4 Cs at 4.10 to 4.13 Å. Te3 and Te4 have 2 In at 2.86 to 2.88 Å (104 to 107° apart) and 4 Cs at 4.00 to 4.67 Å.", "Formation energy: −0.778 eV per atom, from bcc Cs (space group Im-3m), tetragonal In (space group I4/mmm) and trigonal Te (space group P3_121).", "Magnetism: no moments survive from a start with parallel spins.", "Band gap (revPBE): 1.34 eV, direct, at Γ. Spin–orbit coupling, which is left out, may narrow this gap. In our tests on 257 tellurides, pooled over methods from PBE and r²SCAN to hybrids and G₀W₀, it took 0.2 eV off the gap in the median, and up to 0.6."]}, "run_times": {"this_calculation": ["The learned potential PET-MAD, first guess at the structure, which DFT may not use (32 atoms): 13 s on 4 vCPUs (AMD EPYC).", "revPBE single point (32 atoms, 9 k-points, spin-polarised): 44 s on 16 vCPUs (Intel Xeon).", "revPBE relaxation, 2 runs (32 atoms): 37 s (30 k-points, 2 steps) and 2.0 min (9 k-points, 10 steps) on 16 vCPUs (Intel Xeon).", "revPBE single point with band energies, 2 runs (32 atoms, 9 k-points): 17 s (bands at 11 k-points) and 47 s (bands at 46 k-points) on 16 vCPUs (Intel Xeon).", "Together these used 72 vCPU-minutes."]}}